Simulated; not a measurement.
{"formula": "FeHfCl6", "space_group": "C2/c", "property": "band gap and magnetic moments under pressure", "method": {"name": "r²SCAN+U+rVV10 (U = 2.5 eV on Fe), from cells of slightly less and more volume with the shape and atoms relaxed, at 0 K", "program": "dft", "known_error": "In our tests of r²SCAN on nine mostly stiff crystals without moments, the gap's dE/d ln V was on average 1.0 eV from the measured one and its dE/dP 7 meV per GPa, though a soft crystal's error per GPa can be many times that, and those tests say nothing of a magnet's slopes."}, "notes": ["Its molecules, chains or layers are only weakly bound to one another, so the modulus, and any slope per GPa, is rough.", "The slopes leave out spin–orbit coupling, which can change them.", "The remaining notes are on the crystal's structure and ground state.", "The crystal's structure is within 0.1 Å of space group P-31c.", "In our tests on five chlorides and bromides, the gap in r²SCAN with a U was up to 1.5 eV too narrow.", "r²SCAN+U+rVV10 can choose the wrong magnetic order, or give one to a crystal that really has none.", "With a U, an order of the d orbitals can distort a crystal far more than it really does."], "caution": "Some of these results are doubtful; see the notes after them.", "values": {"gap_slope_with_pressure_meV_per_GPa": -53.1, "gap_slope_with_log_volume_eV": 0.87, "least_direct_gap_slope_with_log_volume_eV": 0.7, "log_moment_slope_with_log_volume": 0.0, "hydrostatic_bulk_modulus_GPa": 16.3}, "structure": {"cell": {"a": 6.262, "b": 10.839, "c": 11.688, "beta": 90.21}, "sites": [["Fe", "4e", 0, 0.0005, 0.25], ["Hf", "4e", 0, 0.3363, 0.25], ["Cl", "8f", 0.1467, 0.1691, 0.3695], ["Cl", "8f", 0.1721, 0.4893, 0.3724], ["Cl", "8f", 0.1773, 0.1581, 0.8695]], "relaxed_in": "r²SCAN+U+rVV10 (U = 2.5 eV on Fe)", "starting_structure": "a measured one from the Crystallography Open Database"}, "ground_state": {"method": "r²SCAN+U+rVV10", "program": "dft", "energy_above_hull_meV_per_atom": 0, "band_gap_eV": 3.03, "band_gap_with_spin_orbit_eV": 3.02, "magnetic_order": "antiferromagnetic", "kind_of_order_is_decided_in_this_method": false}, "notes_on_the_results": {"notes": ["With 2% less and more volume (steps of 0.02 in ln V), and the shape and atoms relaxed, in the same magnetic order, the pressure changes by +0.36 and −0.30 GPa, which is a bulk modulus of 16.3 GPa. Each 1% of volume changes a by 0.22%, b by 0.22% and c by 0.56%, and the angles too.", "The r²SCAN+U+rVV10 gap changes by −18 meV when squeezed and by +17 meV when stretched, so dE/d ln V is 0.87 eV and dE/dP is −53.1 meV per GPa.", "The least direct gap changes by −14 meV when squeezed and by +14 meV when stretched, so its dE/d ln V is 0.70 eV and its dE/dP is −42.9 meV per GPa.", "The integral of the spin density's size, which is 0.50 μB per atom, changes by 0.00% when squeezed and by 0.00% when stretched, so d ln m/d ln V is 0.00.", "Its elastic constants didn't settle whether the structure is mechanically stable, and these results are for it with its symmetry kept.", "A slope of under 1 eV in the volume is within the method's error, so even its sign is unsure.", "The remaining notes are on the crystal's structure and ground state.", "The crystal's relaxation began in space group P-31c with 16 atoms in the primitive cell, and didn't keep that symmetry.", "The magnetic order is undecided, since the lowest states are too close to rank with confidence."]}, "run_times": {"this_property": ["r²SCAN+U+rVV10 relaxation in a fixed cell, 7 runs (16 atoms, 108 k-points, spin-polarised): from 50 s (1 step) to 2.5 min (5 steps) on 16 vCPUs (AMD EPYC), summing to 12 min.", "r²SCAN+U+rVV10 single point with band energies, 3 runs (16 atoms, 108 k-points, bands at 33 k-points, spin-polarised): 39 to 52 s each on 16 vCPUs (AMD EPYC), summing to 2.2 min.", "Together these used 3.9 vCPU-hours."]}}